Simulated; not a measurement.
{"formula": "Bi4InTe7", "space_group": "P-3m1", "property": "surface energy and work function", "of": {"face": "(0 0 0 1)", "terminations": ["Te, with Bi at 1.73 Å, Te at 3.81 Å and In at 5.60 Å beneath it as cut", "Te, with Bi at 1.73 Å, Te at 3.78 Å and Bi at 5.83 Å beneath it as cut"]}, "method": {"name": "r²SCAN+rVV10 on a slab", "program": "dft", "known_error": "In our r²SCAN tests, work functions were 0.2 eV too low on average and up to 0.7 (37 faces of 16 crystals), and five elements' mean surface energies within 21% of measurement; compounds' are untested."}, "notes": ["The surface stress is rough: in our test on one face of a metal, it went from 0.8 to 1.9 N/m with the mesh and the thickness.", "Layers, chains or molecules can stay where the learned potential left them, with forces under the limit, so the outer atoms' moves are unsure.", "The cut breaks no bond between nearest neighbours.", "The slab's two sides differ, so its energy and stress are their means, and any pair of numbers is in the order of the terminations.", "The slab is bare and stoichiometric. A learned potential (PET-OMat) chose its cut and starting positions, from which r²SCAN+rVV10 relaxed it, with its middle held. A reconstruction may have been missed, and no other thickness was tried.", "The values leave out spin–orbit coupling."], "values": {"mean_surface_energy_J_per_m2": 0.16, "cleavage_energy_meV_per_A2": 20.0, "work_function_eV": [4.78, 4.8], "mean_tensile_surface_stress_averaged_over_directions_N_per_m": 0.2, "outer_atoms_move_out_from_slab_middle_A": [{"Te": -0.01}, {"Te": -0.01}]}, "structure": {"cell": {"a": 4.373, "c": 24.659}, "sites": [["Bi", "2d", "1/3", "2/3", 0.1568], ["Bi", "2d", "1/3", "2/3", 0.4168], ["In", "1a", 0, 0, 0], ["Te", "1b", 0, 0, 0.5], ["Te", "2c", 0, 0, 0.227], ["Te", "2d", "1/3", "2/3", 0.6532], ["Te", "2d", "1/3", "2/3", 0.9274]], "relaxed_in": "r²SCAN+rVV10", "starting_structure": "a calculated one from the Alexandria database", "slab": {"atoms": 12, "thickness_A": 24.7, "surface_cell": {"a": 4.37, "b": 4.37, "gamma": 120.0}}}, "ground_state": {"method": "r²SCAN+rVV10", "program": "dft", "energy_above_hull_meV_per_atom": 19, "magnetic_order": "none"}, "notes_on_the_results": {"notes": ["The remaining notes are on the crystal's structure and ground state.", "Spin–orbit coupling takes the ground state's density of states at the Fermi level from 0.33 to 0.41 per eV per atom."]}, "run_times": {"this_property": ["The learned potential PET-OMat, first guess at the structure, which DFT may not use (12 atoms): 12 s on 4 vCPUs (AMD EPYC).", "The learned potential PET-OMat, screening and relaxations of candidate slabs (at most 112 atoms, 14 faces): 3.1 min on 16 vCPUs (Intel Xeon).", "r²SCAN+rVV10 relaxation in a fixed cell (12 atoms, 81 k-points, cell with vacuum, 4 steps): 22 s on 4 vCPUs (Intel Xeon 6975P-C).", "r²SCAN+rVV10 single point (12 atoms, 169 k-points, cell with vacuum): 39 s on 4 vCPUs (Intel Xeon 6975P-C).", "r²SCAN+rVV10 single point (12 atoms, 507 k-points): 42 s on 4 vCPUs (Intel Xeon 6975P-C).", "Together these used 57 vCPU-minutes."]}}